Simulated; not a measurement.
{"formula": "Eu(OH)3", "space_group": "P6_3/m", "property": "relaxed structure and formation energy", "method": {"name": "r²SCAN", "program": "dft", "known_error": "On oxides and halides in our tests, it missed measured formation enthalpies by 0.07 eV per atom and volumes by 1% on average. Its competing phases and elements may have used any of our builds. Put on one zero, their energies agreed within 0.13 meV per atom in nine of ten, but about one magnetic run in fifty ended in another state."}, "notes": ["A learned potential took the relaxation's first steps, and DFT finished it. No distortion of lower symmetry was looked for, except any that an order of spins or orbitals brings, so the crystal may be unstable against one.", "The hull is built from a list of measured and predicted phases of these elements, in the same method. Most of those were relaxed by a learned potential and then loosely by DFT, which in a few left the potential's cell as it was.", "The formation energy leaves out zero-point energy, which matters with so much hydrogen.", "The formation energy is relative to distorted bcc Eu (antiferromagnetic in r²SCAN), O₂ molecules and H₂ molecules.", "The relaxed crystal is itself among the listed phases, one from the Materials Project.", "r²SCAN puts Eu's filled 4f levels too high, which narrows the gap of a compound of divalent Eu or closes it, and its volume can be 5% too small. It also binds trivalent Eu too weakly, by about 0.6 eV for each Eu atom beyond its usual error, in our test against measurement.", "Beside the open 4f shell of trivalent Ce, Eu or Yb, the gap in r²SCAN usually opens at the 4f levels, and was 4 to 8 times too narrow in our tests on five oxides.", "r²SCAN can choose the wrong magnetic order, or give one to a crystal that really has none."], "caution": "Some of these results are doubtful; see the notes after them.", "values": {"formation_energy_eV_per_atom": -1.83, "energy_above_hull_meV_per_atom": 0, "cohesive_energy_eV_per_atom": 4.36, "band_gap_eV": 0.44, "gap_is_direct": true, "least_direct_gap_eV": 0.44, "density_g_per_cm3": 5.28, "volume_Å3_per_atom": 9.11, "magnetic_order": "ferromagnetic", "kind_of_order_is_decided_in_this_method": false, "net_moment_μB_per_formula_unit": 6.0, "dimensions_of_bonding": 3, "is_polar": false, "nearest_neighbours_Å": {"O–H": 0.96, "Eu–O": 2.47}, "neighbours": {"Eu": "9 O (6 at 2.47 and 3 at 2.48 Å) [EuO₉ tricapped trigonal prism]", "O": "1 H at 0.96 Å and 3 Eu (2 at 2.47 and 1 at 2.48 Å)", "H": "1 O at 0.96 Å, facing 2 O at 2.38 Å (O–H···O 115°)"}, "shortest_distances_of_other_pairs_Å": {"Eu–Eu": 3.64}, "lowest_mixture_of_other_formulas": [{"formula": "EuO(OH)", "space_group": "P2_1/m", "share_of_atoms": 0.571, "formation_energy_eV_per_atom": -2.402, "structure_is_by_analogy": true}, {"formula": "H2O", "space_group": "Cmc2_1", "share_of_atoms": 0.429, "formation_energy_eV_per_atom": -1.045, "structure_is_from": "the Materials Project"}], "energy_above_that_mixture_meV_per_atom": -10}, "measured": ["Measured: density 5.37 g/cm³.", "Measured: formation enthalpy -1332 kJ/mol, or -1.972 eV/atom (298 K).", "Measured: formation enthalpy -1332 kJ/mol (298 K)."], "structure": {"cell": {"a": 6.36, "c": 3.643}, "sites": [["Eu", "2c", "1/3", "2/3", 0.25], ["O", "6h", 0.3935, 0.0833, 0.25], ["H", "6h", 0.2762, 0.137, 0.25]], "relaxed_in": "r²SCAN", "before_relaxation": {"source": "a calculated one from the Alexandria database", "space_group": "P6_3/m", "cell": {"a": 6.475, "c": 3.675}, "sites": [["Eu", "2c", "1/3", "2/3", 0.25], ["O", "6h", 0.3915, 0.0838, 0.25], ["H", "6h", 0.2784, 0.1417, 0.25]]}}, "notes_on_the_results": {"notes": ["Through its 9 O, Eu shares faces with 2 Eu, and edges with 6 Eu.", "Learned potentials relaxed some other structures of this formula and put them higher, and DFT didn't calculate them, so one may still be lower. The nearest is in space group R-3, and is estimated to lie about 25 meV per atom higher.", "Its Eu has a moment of about 6 μB, which marks it as trivalent, or nearly so. The real trivalent ion has no moment in its ground state, since its orbital moment, which is left out here, cancels its spin. r²SCAN also puts its one empty majority-spin 4f level at or just above the Fermi level, which closes any real gap or makes it far too narrow.", "The magnetic order is undecided, since the lowest states are too close to rank with confidence.", "A distortion to a lower symmetry strains the crystal by up to 0.5% and shifts atoms by up to 0.04 Å, which is averaged out in the structure that is given. Before that averaging, Eu has 9 O at 2.45 to 2.49 Å.", "The band gap is direct, at a point near k = (0.5, 0, 0.22). Both edges of the gap belong to the majority spin. The conduction bands are as low at M, to within 0.01 eV. Here k is in the reciprocal axes of the conventional cell."]}, "run_times": {"relaxation_and_ground_state": ["The learned potential PET-OMat, first guess at the structure, which DFT may not use (14 atoms): 11 s on 4 vCPUs (AMD EPYC).", "r²SCAN single point, 8 runs (14 atoms, spin-polarised): from 11 s (96 k-points) to 45 s (200 k-points, light settings) on 4 vCPUs (AMD EPYC), summing to 2.8 min.", "r²SCAN single point (14 atoms, 896 k-points, spin-polarised): 27 s on 16 vCPUs (AMD EPYC).", "r²SCAN relaxation (14 atoms, 360 k-points, spin-polarised, 6 steps): 55 s on 16 vCPUs (AMD EPYC).", "r²SCAN single point, 16 runs (spin-polarised): from 7 s (28 atoms, 100 k-points, light settings) to 45 s (56 atoms, 96 k-points, light settings) on 16 vCPUs, summing to 4.1 min.", "r²SCAN single point, 6 runs (14 atoms, spin-polarised, light settings): from 6 s to 20 s (both of those: 96 k-points) on 4 vCPUs, summing to 85 s.", "r²SCAN relaxation, 2 runs (spin-polarised): 17 s (14 atoms, 144 k-points, 9 steps) and 26 s (28 atoms, 72 k-points, 6 steps) on 16 vCPUs (AMD EPYC).", "r²SCAN single point with band energies, 2 runs (14 atoms, 288 k-points, spin-polarised): 14 s (bands at 30 k-points) and 15 s (bands at 278 k-points) on 16 vCPUs (AMD EPYC).", "Together these used 2.1 vCPU-hours."]}}